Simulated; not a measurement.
{"formula": "HfS2", "space_group": "Fd-3m", "property": "refractive index and optical absorption", "method": {"name": "r²SCAN by independent particles, moved to HSE06's gap, without excitons, local fields, phonons or spin–orbit coupling", "program": "dft", "known_error": "In our tests on 54 crystals with direct gaps over 1.2 eV, it missed the refractive index measured below the gap by 3% on average, while Abbe numbers were about a quarter too high, and absorption near the edge was often only half the measured."}, "notes": ["The onsets share the error of HSE06's gap. In our tests on 150 semiconductors to which it gave 1 to 4 eV, HSE06 missed the measured gap by 0.3 eV on average, and was up to about 1 eV too narrow in ionic ones."], "caution": "Some of these results are doubtful; see the notes after them.", "structure": {"origin_choice": 2, "cell": {"a": 10.359}, "sites": [["Hf", "16c", 0, 0, 0], ["S", "32e", 0.246, 0.246, 0.246]], "relaxed_in": "r²SCAN", "starting_structure": "a calculated one from the Alexandria database"}, "values": {"refractive_index_at_long_wavelengths": 2.75, "electronic_permittivity": 7.55, "refractive_index_at_589_nm": 3.11, "abbe_number": null, "onset_of_direct_absorption_at_1_per_μm_eV": 1.67, "onset_above_band_gap_eV": 0.24, "onset_of_direct_absorption_at_10_per_μm_eV": 2.69, "direct_absorption_at_589_nm_per_μm": 2.0, "efficiency_of_an_ideal_solar_cell_0.5_μm_thick_by_direct_absorption_percent": 24.9}, "measured": ["Measured on HfS2 (P-3m1): electronic permittivity 6.2 (in the basal plane, infrared reflectivity).", "Measured on HfS2 (P-3m1): electronic permittivity 6.2 (in the basal plane).", "Measured on HfS2 (P-3m1): refractive index 2.49."], "ground_state": {"method": "r²SCAN", "program": "dft", "energy_above_hull_meV_per_atom": 9, "magnetic_order": "none"}, "notes_on_the_results": {"notes": ["Every transition is moved up by 0.48 eV, which makes the least direct gap 1.43 eV, as in HSE06. That is also its band gap.", "The transition across r²SCAN's least direct gap, at Γ, is weak: its Kane energy 2|p|²/m is 0.31 eV, as a mean over polarisations. Several states lie at each end, and the Kane energy is summed over those at one end. The first transition at that point whose mean Kane energy is 1 eV or more lies 1.24 eV higher.", "Up to 8 eV, the mean ε₂, smoothed, has peaks of 12 at 3.3 eV and 11 at 6.5 eV.", "Light of 589 nm lies above the direct gap, so the index there is the real part of a complex one, which we haven't tested and which can change fast with the wavelength. The index rises by 0.4343 from 656 to 486 nm, for an Abbe number of 4.9, which doesn't count, since the crystal absorbs at or near those wavelengths.", "Sunlight (AM1.5G) offers 31.6 mA/cm² above the band gap of 1.43 eV, of which a film 500 nm thick on a mirror, with no reflection at its front, absorbs 24.1. With only the radiative loss of a perfect absorber with that gap, a film's efficiency would be 24.9%.", "Spin–orbit coupling, which is left out, narrows the least direct gap by 0.06 eV, and may move the onsets by as much.", "The remaining notes are on the crystal's structure and ground state.", "The crystal lies 9 meV per atom above another structure of this formula, one from the Materials Project in space group P-3m1.", "At its size, the gap in r²SCAN is typically 20 to 40% too narrow, by our tests, and can be under half the real one."]}, "run_times": {"this_property": ["HSE06 single point (12 atoms, 4×4×4 k-mesh): 16 s on 16 vCPUs (AMD EPYC).", "r²SCAN single point with independent-particle optics, 2 runs (12 atoms, 5×5×5 k-mesh): 10 s (1 k-point for the optics, 38 empty bands) and 1.8 min (72 empty bands) on 4 vCPUs (AMD EPYC).", "Together these used 12 vCPU-minutes."]}}